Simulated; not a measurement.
{"formula": "BaSr2AlO4F", "space_group": "I4/mcm", "property": "point defect", "of": {"defect": "N on O's site"}, "method": {"name": "HSE06 supercell at one k-point, with the atoms held where r²SCAN left them after a search in PBEsol, and corrected for its size", "program": "VASP 6.6.1, with our DFT code for the band gap and the permittivities, and pydefect 0.10.1 for the correction", "known_error": "Only two deep acceptors' levels were checked, which were 0.06 and 0.13 eV deeper than measured."}, "notes": ["Charges from +3 to −1 were calculated, in a supercell of 72 atoms whose images lie 9.8 Å apart. There, at one mean-value k-point, away from Γ, VASP relaxed 14 defect structures with PBEsol, and then, with r²SCAN, the best at each charge that the defect held. A relaxation stops, often at its first step in the second functional, once it is predicted to gain under 4 meV more in the first or 8 meV in the second, and that gain is counted. One that runs out of steps may have up to 50 meV left. The size correction (after Kumagai and Oba) uses a static permittivity of 12.2 to 13.9 by axis.", "Each charge's spin was chosen in PBEsol, at a k-point that splits degenerate levels, so a higher one may be the true one. Only the nearest neighbours are listed, so longer bonds may be left out.", "The remaining notes are on the crystal's structure and ground state.", "The gap in r²SCAN is typically 20 to 30% too narrow, by our tests."], "caution": "Some of these results are doubtful; see the notes after them.", "structure": {"cell": {"a": 6.901, "c": 11.206}, "sites": [["Ba", "4a", 0, 0, 0.25], ["Sr", "8h", 0.1688, 0.6688, 0], ["Al", "4b", 0, 0.5, 0.25], ["O", "16l", 0.1385, 0.6385, 0.3535], ["F", "4c", 0, 0, 0]], "relaxed_in": "r²SCAN", "starting_structure": "a calculated one from the Materials Cloud three-dimensional crystals database, as copied in the data set Massive Atomic Diversity"}, "values": {"host_band_gap_eV": 6.12, "stable_charges": [3, 2, 1, 0, -1], "transition_levels": [{"charges": "+3/+2", "above_valence_band_eV": 0.13, "below_conduction_band_eV": 5.99}, {"charges": "+2/+1", "above_valence_band_eV": 1.2, "below_conduction_band_eV": 4.92}, {"charges": "+1/0", "above_valence_band_eV": 1.44, "below_conduction_band_eV": 4.67}, {"charges": "0/-1", "above_valence_band_eV": 2.59, "below_conduction_band_eV": 3.52}]}, "ground_state": {"method": "r²SCAN", "program": "our DFT code", "energy_above_hull_meV_per_atom": 0, "magnetic_order": "none"}, "notes_on_the_results": {"notes": ["VASP then ran HSE06 on five of the defect's structures and on the perfect cell, with the atoms held. Those are the states that were stable in r²SCAN or might become so, and the hybrid hasn't tested any other charge. The valence-band top is the perfect cell's highest level, moved by r²SCAN's step from its k-point to the true top, and the gap of 6.1 eV is HSE06's by our DFT code.", "As the Fermi level rises through the gap, the defect's charge goes from +3 to +2, then +1, then 0, then −1. (+3/+2) lies 0.13 eV above the valence-band top and 5.99 eV below the conduction-band bottom. (+2/+1) lies 1.20 eV above the valence-band top and 4.92 eV below the conduction-band bottom. (+1/0) lies 1.44 eV above the valence-band top and 4.67 eV below the conduction-band bottom. (0/−1) lies 2.59 eV above the valence-band top and 3.52 eV below the conduction-band bottom.", "Counting from the valence-band top, the study from r²SCAN's energies, in the same gap, has (+3/+2) at 0.15 eV; (+2/+1) at 1.14 eV; (+1/0) at 1.21 eV; (0/−1) at 2.65 eV.", "At a charge of −1, it has 1 Al at 1.82 Å and 3 Sr at 2.44 to 2.67 Å, where O had 1 Al at 1.78 Å and 3 Sr at 2.50 to 2.69 Å. At a charge of 0, with one unpaired electron and 80% of the atoms' spin on one N, it has 1 Al at 1.86 Å and 3 Sr at 2.56 to 2.73 Å, where O had 1 Al at 1.78 Å and 3 Sr at 2.50 to 2.69 Å. At a charge of +1, it has 1 O at 1.60 Å, 1 Al at 1.91 Å and 1 Sr at 2.66 Å, where O had 1 Al at 1.78 Å and 1 Sr at 2.50 Å, and lies 0.7 Å off the site, and one O atom has moved 0.9 Å towards the defect's site. At a charge of +2, with one unpaired electron and 70% of the atoms' spin on one N, it has 1 O at 1.41 Å, where O had 1 Al at 1.78 Å and 1 Sr at 2.50 Å (of which 1 Sr is now 2.79 Å away and 1 Al is now 2.00 Å away), and lies 0.9 Å off the site, and one O atom has moved 0.9 Å towards the defect's site. At a charge of +3, with two unpaired electrons and 88% of the atoms' spin on one N and one O, it has 1 O at 1.29 Å, where O had 1 Al at 1.78 Å and 1 Sr at 2.50 Å (of which 1 Sr is now 2.99 Å away and 1 Al is now 2.10 Å away), and lies 1.0 Å off the site, and one O atom has moved 0.9 Å towards the defect's site.", "At a charge of +3, HSE06 leaves a force of 1.5 eV/Å, net of any in the perfect cell, on an atom, so that state might gain up to some tenths of an eV by relaxing.", "At a charge of +3 at least one starting structure didn't settle, or rearranged the whole cell, and is left out. That near the valence-band top, and at so high a charge, (+3/+2) may not lie in the gap at all, given the error of the correction for the cell's size.", "In the study in r²SCAN, the last hole at a charge of +3 is bound hardly more deeply, if at all, than one that traps itself in the perfect crystal, which gains 0.69 eV with its self-interaction avoided. So it may belong or pass to the host, and that charge may not be stable. HSE06 often makes so wide a gap too narrow, by a few tenths of an eV or, in the widest, by over 2 eV, so levels may lie further from one edge or both than is given, and one just inside the true gap may be missed."]}, "run_times": {"this_property": ["Our DFT code, r²SCAN single point (18 atoms, 32 k-points): 8 s on 4 vCPUs (AMD EPYC).", "Our DFT code, HSE06 single point with band energies (18 atoms, 3×3×3 k-mesh, bands at 2 k-points): 40 s on 16 vCPUs (AMD EPYC).", "Our DFT code, r²SCAN single point with band energies (18 atoms, 75 k-points, bands at 4 k-points): 9 s on 4 vCPUs (AMD EPYC).", "Our DFT code, r²SCAN DFPT Γ-point phonons, permittivity and Born charges with their ground state (18 atoms, 32 k-points, further k-points of its own for the field's response): 32 s on 16 vCPUs (AMD EPYC).", "pydefect, finite-size charge corrections, 20 runs: 2 to 4 s each on 4 vCPUs, summing to 51 s.", "Its runs, timed or not, include those on the perfect crystal, and the semilocal search for the defect's structures."]}}